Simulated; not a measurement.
{"formula": "LaCu3Ga2", "space_group": "Cmmm", "property": "electric field gradients and quadrupole couplings", "method": {"name": "r²SCAN", "program": "dft", "known_error": "In our tests on 74 crystals, 83 quadrupole couplings of various elements lay typically 10% from the measured ones, and within 25% four times in five, though small ones can be far off."}, "notes": ["The gradients are for atoms at rest. Vzz is the tensor's principal value of largest size. A coupling is the size of eQVzz/h, for the isotope's tabulated quadrupole moment Q (Stone, IAEA, INDC(NDS)-0833, 2021). A site's number counts its element's sites in the structure's order."], "caution": "Some of these results are doubtful; see the notes after them.", "values": {"sites": {"La": {"Vzz_1e21_V_per_m2": 3.09, "asymmetry": 0.96, "isotope": "139La", "quadrupole_coupling_size_MHz": 15.4, "highest_NQR_line_MHz": 2.97}, "Cu1": {"Vzz_1e21_V_per_m2": -3.4, "asymmetry": 0.07, "Vzz_axis": "along c", "isotope": "63Cu", "quadrupole_coupling_size_MHz": 18.1, "highest_NQR_line_MHz": 9.05}, "Cu2": {"Vzz_1e21_V_per_m2": 2.7, "asymmetry": 0.99, "isotope": "63Cu", "quadrupole_coupling_size_MHz": 14.4, "highest_NQR_line_MHz": 8.29}, "Ga": {"Vzz_1e21_V_per_m2": 3.68, "asymmetry": 0.15, "isotope": "69Ga", "quadrupole_coupling_size_MHz": 15.2, "highest_NQR_line_MHz": 7.64}}}, "structure": {"cell": {"a": 5.331, "b": 8.961, "c": 4.175}, "sites": [["La", "2a", 0, 0, 0], ["Cu", "2c", 0.5, 0, 0.5], ["Cu", "4i", 0, 0.3396, 0], ["Ga", "4f", 0.25, 0.25, 0.5]], "relaxed_in": "r²SCAN", "starting_structure": "a guess, made by putting other elements into another crystal's structure, and relaxing or resizing it with learned potentials"}, "ground_state": {"method": "r²SCAN", "program": "dft", "energy_above_hull_meV_per_atom": 14, "magnetic_order": "none"}, "notes_on_the_results": {"notes": ["By Löwdin's projections, Cu1's d orbitals hold 9.71 electrons, and dxy + dx²−y² − (dxz + dyz)/2 − dz² is −0.03, with z along the axis of Vzz; Cu2's d orbitals hold 9.71 electrons, and dxy + dx²−y² − (dxz + dyz)/2 − dz² is +0.01, with z along the axis of Vzz. These counts move charge from anions to cations, so they compare only between sites with like neighbours, and to about 0.03 electron. A positive imbalance makes Vzz more positive, but uneven p orbitals, which aren't counted, often outweigh it.", "At La and Ga, a coarser mesh of k-points may change the gradient by up to a quarter, or by 0.04 × 10²¹ V/m² where it is small.", "Where the asymmetry is near 1, Vzz's sign and axis say little."]}, "run_times": {"this_property": ["r²SCAN single point with electric field gradients (6 atoms, 3,780 k-points): 28 s on 16 vCPUs (AMD EPYC).", "r²SCAN single point with electric field gradients (6 atoms, 1,872 k-points): 53 s on 4 vCPUs (AMD EPYC).", "r²SCAN single point (6 atoms, 864 k-points): 30 s on 4 vCPUs (AMD EPYC).", "Together these used 13 vCPU-minutes."]}}